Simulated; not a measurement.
{"formula": "PdAgZn3", "space_group": "P2_1/m", "property": "electric field gradients and quadrupole couplings", "method": {"name": "r²SCAN", "program": "our DFT code", "known_error": "In our tests on 74 crystals, 83 quadrupole couplings of various elements lay typically 10% from the measured ones, and within 25% four times in five, though small ones can be far off."}, "notes": ["The gradients are for atoms at rest. Vzz is the tensor's principal value of largest size. A coupling is the size of eQVzz/h, for the isotope's tabulated quadrupole moment Q (Stone, IAEA, INDC(NDS)-0833, 2021). A site's number counts its element's sites in the structure's order.", "The gradient at Pd is what is left of large parts that cancel. In our repeats of gradients over 0.3 × 10²¹ V/m² that passed our other checks, our DFT code's and VASP's sizes differed by over a quarter at 3 of 36 sites of Pd and 12 of 55 of Pt."], "caution": "Some of these results are doubtful; see the notes after them.", "values": {"sites": {"Pd": {"Vzz_1e21_V_per_m2": -1.79, "asymmetry": 0.27, "isotope": "105Pd", "quadrupole_coupling_size_MHz": 28.5, "highest_NQR_line_MHz": 8.43}, "Ag": {"Vzz_1e21_V_per_m2": -2.32, "asymmetry": 0.49}, "Zn1": {"Vzz_1e21_V_per_m2": -1.53, "asymmetry": 0.53, "Vzz_axis": "along its bonds to Pd and Zn", "isotope": "67Zn", "quadrupole_coupling_size_MHz": 4.52, "highest_NQR_line_MHz": 1.29}, "Zn2": {"Vzz_1e21_V_per_m2": 1.44, "asymmetry": 0.0, "Vzz_axis": "along c", "isotope": "67Zn", "quadrupole_coupling_size_MHz": 4.24, "highest_NQR_line_MHz": 1.27}, "Zn3": {"Vzz_1e21_V_per_m2": 2.13, "asymmetry": 0.59, "Vzz_axis": "along a", "isotope": "67Zn", "quadrupole_coupling_size_MHz": 6.28, "highest_NQR_line_MHz": 1.78}}}, "structure": {"cell": {"a": 4.553, "b": 4.46, "c": 7.506, "beta": 107.66}, "sites": [["Pd", "2e", 0.1115, 0.25, 0.2939], ["Ag", "2e", 0.3052, 0.25, 0.7014], ["Zn", "2e", 0.5022, 0.25, 0.1002], ["Zn", "2e", 0.7079, 0.25, 0.5015], ["Zn", "2e", 0.9026, 0.25, 0.9077]], "relaxed_in": "r²SCAN", "starting_structure": "a calculated one from the Alexandria database"}, "ground_state": {"method": "r²SCAN", "program": "our DFT code", "energy_above_hull_meV_per_atom": 45, "magnetic_order": "none"}, "notes_on_the_results": {"notes": ["At Pd and Ag, a coarser mesh of k-points may change the gradient by up to a quarter, or by 0.04 × 10²¹ V/m² where it is small.", "The remaining notes are on the crystal's structure and ground state.", "The crystal's relaxation began in space group P-1 with 10 atoms in the primitive cell, and ended within 0.03 Å of the higher symmetry of space group P2_1/m."]}, "run_times": {"this_property": ["Our DFT code, r²SCAN single point with electric field gradients, 2 runs (10 atoms): 31 s (1,344 k-points) and 80 s (2,646 k-points) on 16 vCPUs (AMD EPYC)."]}}